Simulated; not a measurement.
{"what": "Modifying a surface, as before an etch: added Br, on bare CoSi₂(111), ending in a Si–Co–Si trilayer", "coverage": "4 Br atoms in the cell, which is 3.6 per nm², or 4/9 for each (1×1) cell of the unreconstructed face", "series": "The coverage changes, through 1, 4, 9, 14 and 18 in the cell.", "method": "Plane-wave PAW DFT in our DFT code, with a smooth cutoff centred on 570 eV, a shifted 3×3 mesh, a dipole correction, and Gaussian smearing of 0.2 eV, extrapolated to zero. Slabs and gases were relaxed in r²SCAN+rVV10. RPBE and rev-vdW-DF2 are single points on the r²SCAN+rVV10 structures and lattice, and of those only rev-vdW-DF2 has dispersion. The cell keeps the untreated lattice, so a modified layer can be strained. Energies have no zero-point, thermal or spin–orbit terms, and none is a barrier. Each slab's energy had a search for lower electronic states, spin-polarised ones included. Each gas is the lowest of a few shapes, in each functional's own lowest spin, which needn't be the measured ground state.", "starting_surface": "Co₂₇Si₅₄, over 109.8 Å². The slab was cut from the bulk crystal, with 3 Si–Co–Si trilayers. The lowest is held at the bulk's places.", "search": "Basin hopping with short anneals, on the learned potentials PET-MAD-XS and PET-MAD-S (1.6), which have no spin, tried 5,108 structures, with the added atoms on the surface, in its bonds and beneath it. The lowest structures with other added elements were also tried here, first on a learned potential. The surface's own atoms could move, but none was added or lost. A structure didn't count if a molecule had come off, if two like added atoms had bonded, if one lay among the held atoms, or if it stood over 6 Å above the starting top. DFT calculated 16 of them and relaxed 8, with PET-MAD-S choosing the optimiser's steps. DFT ranked them without spin, apart from the few that had a search for lower states. The lowest in this cell needn't be the real surface's form, nor one that it can reach.", "known_errors": "This surface's values haven't been checked against measurements. On elemental metals, r²SCAN+rVV10 overbound 14 measured adatoms by a mean 12% of their bonds (0.41 eV), and RPBE erred by 5%. Against nine measured enthalpies of reactions among main-group gases, the bare electronic energies were off by a mean 2% (0.16 eV) in r²SCAN+rVV10, 8% in RPBE, 5% in rev-vdW-DF2 and 2% in HSE06. Against four of tungsten's fluorides, which also lack spin–orbit coupling, r²SCAN+rVV10 overbound by a mean 7% (0.9 eV). Removal energies haven't been checked against measurements, and aren't etch rates. They can jump by several eV between coverages, with how well the hole heals. Of about 1,600 whose remaining atoms another calculation also reached, a fifth were over 10% lower with the rest in its lowest known form. RPBE's removal energies can be far below the others'. In one test each on Si, TiN and HfO₂, relaxing the slabs in RPBE at its own volume raised them by 1, 5 and 19% (up to 0.65 eV), which closed under a fifth of that difference. A second search, twice as hard and from another seed, ended over 0.05 eV a cell above or below the first in 3 of 78 plain overlayers, and in 33 of 76 rebuilt layers. Those 33 differed by a median 3% of the mean reaction energy (0.04 eV), and four by over 10%. On the same structures and one k-point, VASP differed from our DFT code by a mean 0.7% in both 173 reaction energies (0.01 eV) and 100 removal energies (0.03 eV). ", "lowest_structure_in_r²SCAN+rVV10": "The added atoms lie on the surface, and break none of its back bonds.", "reaction_energies_eV (negative is downhill)": [{"reaction": "1/2 Br₂(g) → Br(surface)", "mean_from_the_starting_surface": {"r²SCAN+rVV10": -1.91, "RPBE": -1.18, "rev-vdW-DF2": -1.63}, "methods_on_its_sign": "they agree", "mean_from_1_to_4_in_the_cell": {"r²SCAN+rVV10": -1.91, "RPBE": -1.17, "rev-vdW-DF2": -1.63}}, {"reaction": "Br(g) → Br(surface)", "mean_from_the_starting_surface": {"r²SCAN+rVV10": -3.07, "RPBE": -2.3, "rev-vdW-DF2": -2.87}, "methods_on_its_sign": "they agree"}, {"reaction": "HBr(g) → Br(surface) + 1/2 H₂(g)", "mean_from_the_starting_surface": {"r²SCAN+rVV10": -1.38, "RPBE": -0.71, "rev-vdW-DF2": -1.18}, "methods_on_its_sign": "they agree"}], "taking_off_an_atom": {"about": "The energy to take one atom of the surface into the gas, alone or with ligands from within 5 Å. PET-MAD-S ranked up to 12 unlike atoms that have enough within that reach, mostly with only their own and the nearest others, and DFT relaxed what the easiest of those left behind. That had no further search, so each value is an upper bound on its reaction's energy in this cell. A lone atom was taken from a modified site. Bonds and moves are net changes, since a like atom can drop into the hole. Only these products were tried.", "from_this_surface": [{"leaves_as": "Co(g)", "its_unpaired_electrons_in_r²SCAN+rVV10": 3, "energy_eV": {"r²SCAN+rVV10": 6.13, "RPBE": 5.47, "rev-vdW-DF2": 6.4}, "methods_on_the_sign": "they agree", "bonds_cut": {"Co–Si": 7, "Co–Br": 1}, "atoms_tried": 2, "largest_move_of_the_rest_Å": 1.52}, {"leaves_as": "CoBr₃(g)", "its_unpaired_electrons_in_r²SCAN+rVV10": 4, "energy_eV": {"r²SCAN+rVV10": 5.63, "RPBE": 3.77, "rev-vdW-DF2": 5.62}, "methods_on_the_sign": "they agree", "bonds_cut": {"Co–Si": 7, "Co–Br": 3, "Si–Br": 3}, "its_ligands": "It had none of its 3 ligands, and took 3 from other atoms.", "atoms_tried": 3, "largest_move_of_the_rest_Å": 0.21, "with_the_rest_in_its_lowest_known_form": {"about": "Another calculation reached a lower structure of the remaining atoms, by taking Co off the surface with added Br (1 in the cell). Getting there from this one may take several hops, which weren't calculated.", "energy_eV": {"r²SCAN+rVV10": 5.4, "RPBE": 3.35, "rev-vdW-DF2": 5.22}}}], "from_the_starting_surface": [{"leaves_as": "Co(g)", "its_unpaired_electrons_in_r²SCAN+rVV10": 3, "energy_eV": {"r²SCAN+rVV10": 6.18, "RPBE": 5.77, "rev-vdW-DF2": 6.63}, "methods_on_the_sign": "they agree", "bonds_cut": {"Co–Si": 7}, "atoms_tried": 1, "largest_move_of_the_rest_Å": 0.15}]}, "the_modified_layer": {"about": "All in r²SCAN+rVV10, as means over each group. For the surface's own atoms, two numbers are the values before and after the modification. Bonds are judged by distance. A back bond joins two of the starting surface's atoms, other than H and terminal groups, and counts as broken once it's 25% longer or another atom has gone into it. ICOHP (more negative for a stronger covalent bond, and not a bond energy) and the bond order ICOBI come from our DFT code's own, still provisional projection, and compare only between bonds of the same elements. Bader's charges are left out where their basins are in doubt. Löwdin's depend on the projection, and show only trends.", "added_atoms": [{"atoms": "4 Br, bonded to 1 Co and 1 Si", "height_over_those_Å": 2.14, "Bader_charge_e": -0.54, "Löwdin_charge_e": -0.09, "Br–Co": {"length_Å": 2.532, "ICOHP_eV": -1.05, "ICOBI": 0.2}, "Br–Si": {"length_Å": 2.353, "ICOHP_eV": -4.62, "ICOBI": 0.65}}], "lowest_and_highest_added_atom_over_the_starting_top_Å": [1.8, 1.83], "mean_distance_to_the_nearest_like_added_atom_Å": {"Br": 3.69}, "the_surface's_atoms": [{"atoms": "4 Co, bonded to 1 Br of the added atoms", "rise_Å": 0.12, "Bader_charge_e": [-1.02, -0.82], "change_of_Löwdin_charge_e": 0.02, "back_bonds_an_atom": {"before": 7.0, "kept": 7.0}, "kept_back_bonds": {"to": "Si", "length_Å": [2.287, 2.317], "ICOHP_eV": [-2.06, -1.86], "ICOBI": [0.352, 0.317]}}, {"atoms": "4 Si, bonded to 1 Br of the added atoms", "rise_Å": -0.1, "Bader_charge_e": [0.41, 0.81], "change_of_Löwdin_charge_e": 0.18, "back_bonds_an_atom": {"before": 3.0, "kept": 3.0, "new": {"Si": 0.2}}, "kept_back_bonds": {"to": "Co", "length_Å": [2.264, 2.246], "ICOHP_eV": [-2.43, -2.26], "ICOBI": [0.438, 0.385]}}], "broken_back_bonds_in_the_cell": 0}, "levels_eV": {"work_function_before_and_after": {"r²SCAN+rVV10": [5.33, 4.84], "RPBE": [5.05, 4.6], "rev-vdW-DF2": [5.3, 4.87]}, "its_change": {"r²SCAN+rVV10": -0.49, "RPBE": -0.45, "rev-vdW-DF2": -0.43}}, "other_structures": {"others_that_r²SCAN+rVV10_relaxed_to_within_0.01_to_0.2_eV_a_cell": 5, "some_with_other_sites_or_bonds (which needn't be the next lowest)": [{"r²SCAN+rVV10_energy_above_this_one_eV_a_cell": 1.08, "added_atoms": "3 Br bonded to 1 Co and 1 Si; 1 Br bonded to 1 Si. Broken bonds of the surface's own: 1."}]}, "structure": {"about": "Relaxed in r²SCAN+rVV10, in Cartesian Å, and without its 36 deepest atoms.", "cell": [[11.259, 0.0, 0.0], [-5.629, 9.75, 0.0], [0.0, 0.0, 27.0]], "added": ["Br 0.01 0.82 11.42", "Br 1.83 4.08 11.42", "Br 4.71 6.25 11.40", "Br -1.98 4.15 11.39"], "others": ["Si -0.01 8.68 9.59", "Si 7.42 2.13 9.55", "Si 3.84 2.13 9.55", "Si 1.80 5.50 9.53", "Si 3.66 8.69 9.48", "Si -1.87 5.53 9.48", "Si -3.68 8.58 9.47", "Si 0.00 2.12 9.47", "Si 5.74 5.39 9.47", "Co 3.74 6.51 9.06", "Co -1.85 3.24 9.04", "Co 1.86 3.24 9.04", "Co 5.63 9.67 9.04", "Co 3.75 0.01 8.94", "Co 7.49 0.01 8.93", "Co 5.64 3.26 8.89", "Co 0.00 6.54 8.83", "Co -3.72 6.48 8.73", "Si 3.74 4.34 8.17", "Si 1.89 1.08 8.16", "Si 9.38 1.10 8.15", "Si 0.00 4.37 8.15", "Si 5.62 7.57 8.13", "Si 7.57 4.28 8.12", "Si 1.87 7.61 8.10", "Si 5.62 1.07 8.08", "Si -1.84 7.64 8.05", "Si 1.88 3.25 6.69", "Si 3.75 6.49 6.68", "Si 5.63 9.75 6.68", "Si -1.86 3.24 6.66", "Si 7.51 0.01 6.62", "Si 3.76 0.02 6.61", "Si 5.62 3.24 6.60", "Si 0.01 6.51 6.55", "Si -3.74 6.52 6.47", "Co 3.74 4.34 5.89", "Co 1.86 1.09 5.88", "Co 9.40 1.10 5.88", "Co 0.01 4.32 5.88", "Co 5.60 7.59 5.86", "Co 7.52 4.32 5.85", "Co 1.91 7.58 5.84", "Co 5.63 1.08 5.82", "Co -1.86 7.60 5.79"]}, "run_times": ["r²SCAN+rVV10 relaxation of the starting surface in our DFT code, with other functionals' single points (81 atoms): 1,165 s on 16 vCPUs (AMD EPYC).", "r²SCAN+rVV10 relaxations of a gas in our DFT code, with other functionals' single points, 6 runs (1 to 4 atoms): 29 to 4,945 s each on 8 vCPUs (AMD EPYC, Intel Xeon).", "relaxations with the treatment undone, on the learned potential PET-MAD-S (1.6): 31 s on 32 vCPUs (AMD EPYC).", "r²SCAN+rVV10 relaxations of the surfaces that products leave behind, in our DFT code, with other functionals' single points, 2 runs (80 to 84 atoms): 651 to 1,860 s each on 32 vCPUs (Intel Xeon).", "basin hopping on the learned potentials PET-MAD-XS and PET-MAD-S (1.6), 2 runs (85 atoms): 923 to 1,087 s each on 16 vCPUs (AMD EPYC, Intel Xeon).", "r²SCAN+rVV10 relaxations of a coverage's candidates in our DFT code, with other functionals' single points (85 atoms): 3,229 s on 32 vCPUs (AMD EPYC).", "relaxations with a learned potential, and not DFT, 3 runs (85 atoms): 1 s each on one shared H100."]}